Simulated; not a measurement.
{"formula": "HgCr2S4", "space_group": "Fd-3m", "property": "the electronic and static permittivities, Born charges and optical vibrations at Γ", "method": {"name": "the dielectric response, starting from the crystal as relaxed in PBE0", "program": "our DFT code", "as_run": ["Our DFT code calculated the response to a field and the vibrations at Γ by perturbation theory in PBE0, for the relaxed crystal, in its magnetic order. The force constants come from a coarser k-mesh than usual, on which soft polar vibrations come out too soft."], "in_general": "Perturbation theory gives the electronic permittivity and, except in most magnets, the Born charges. Where it can't take the ground state's functional, another stands in. Harmonic vibrations give the ions' part. Against measurements, r²SCAN's electronic permittivity was typically 5% off (HSE06's 2%), at worst 31% high or 66% low, and the top frequency 3%. Across 120 crystals, r²SCAN's static permittivity was typically 4% off below 20, and 21% above. Our DFT code gives the electrons' response and force constants. A repeat uses VASP. Our own scripts take slopes where runs give only forces or Berry phases, impose symmetry and sum rules, find the modes, and apply Gonze and Lee's formulas."}, "notes": ["Our DFT code calculated the response to a field and the vibrations at Γ by perturbation theory in PBE0, for the relaxed crystal, in its magnetic order. The force constants come from a coarser k-mesh than usual, on which soft polar vibrations come out too soft."], "caution": "Some of these results are doubtful; see the notes after them.", "structure": {"origin_choice": 2, "cell": {"a": 10.283}, "sites": [["Hg", "8a", 0.125, 0.125, 0.125], ["Cr", "16d", 0.5, 0.5, 0.5], ["S", "32e", 0.2658, 0.2658, 0.2658]], "relaxed_in": "PBE0", "starting_structure": "a calculated one from the Materials Project"}, "values": {"electronic_permittivity": null, "static_permittivity": null, "refractive_index": null, "birefringence": null, "lowest_optical_vibration_at_Γ_in_cm⁻¹": null, "highest_vibration_at_Γ_without_the_longitudinal_shift_in_cm⁻¹": null, "highest_vibration_at_Γ_with_the_longitudinal_shift_in_cm⁻¹": null}, "notes_on_the_results": {"notes": ["This tool's values are printed only as calculated, and are too unsure to count as results. The response to a field didn't converge with the k-points of our usual mesh, nor with those of a finer one.", "Electronic permittivity ε∞, with the ions held: 8.14. Well below the gap and above the vibrations, the mean gives a refractive index of 2.852.", "Born charges in e, as means over directions: Hg +2.67, Cr +2.31 (principal values +1.62, +1.62 and +3.69), S −1.82.", "Static permittivity, with the ions free and the cell held: 12.0. Of the 3.86 that the ions add to the mean, 1.65 comes from the vibration at 77 cm⁻¹ (kinetic energy 47% Hg, 27% S and 26% Cr), 1.50 from that at 330 cm⁻¹ (51% Cr and 49% S) and 0.46 from that at 371 cm⁻¹ (60% S and 39% Cr). The polar vibrations' mean frequency, weighted by what each adds and taken over inverse squares, is 113 cm⁻¹.", "Optical vibrations at Γ, without the longitudinal shift, in cm⁻¹: 67 (×3), 77* (×3), 134 (×3), 211 (×2), 239* (×3), 242 (×3), 261 (×2), 273 (×3), 300 (×2), 308 (×3), 310, 330* (×3), 336 (×3), 371* (×3), 383, 389. Those marked * are infrared-active. The lowest one's kinetic energy is 97% Hg, and the highest one's 100% S. With the field that a long polar wave brings, the highest frequency in any direction is 391 cm⁻¹, and that vibration's kinetic energy is 58% S and 41% Cr."], "on_the_method": {"caveats": ["This tool's values are printed only as calculated, and are too unsure to count as results."]}}, "run_times": {"this_calculation": ["Our DFT code, PBE0 DFPT Γ-point phonons with their ground state (14 atoms, 16 k-points, spin-polarised): 3.4 min on 32 vCPUs (AMD EPYC).", "Our DFT code, PBE0 single point (14 atoms, 3×3×3 k-mesh, spin-polarised): 26 s on 16 vCPUs (AMD EPYC).", "Our DFT code, PBE0 DFPT permittivity and Born charges with their ground state, 2 runs (14 atoms, spin-polarised): 1.7 min (3×3×3 k-mesh) and 7.1 min (5×5×5 k-mesh) on 32 vCPUs (AMD EPYC).", "Together these used 6.6 vCPU-hours."]}}